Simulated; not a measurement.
{"layers_of": "CH3CH(CH2)CH3", "formula": "C4H9", "series": "Only the coverage changes.", "abbreviations": {"CH3CH(CH2)CH3": "isobutyl, C4H9"}, "face": "NiAl(110)", "about": "Part of a network of reactions for the thermal atomic layer deposition of NiAl on itself. The slab was cut from the crystal at rev-vdW-DF2's lattice (a = 2.881 Å), and is 6.2 Å thick, with its lowest 50% of atoms held and Al and Ni outermost. In rev-vdW-DF2 it had the lowest surface energy of 8 endings of 5 low-index faces that aren't polar, each in its smallest cell, at chemical potentials midway between those of the film's equilibria with its two neighbouring solids. In rev-vdW-DF2's tests of this slab with Cl, CO and an adatom, a finer k-mesh than the energies' moved an energy of adsorption by up to 0.02 eV (1.2%), a wider cell (where the site was the same) by 0.01 eV (1.1%), and more held layers by 0.04 eV (2.9%), where the percentages are of those energies' mean size.", "method": "Plane-wave PAW DFT in our DFT code. rev-vdW-DF2 made the structures and vibrations, from starts that learned potentials proposed, and r²SCAN+rVV10, optB88-vdW and RPBE are single points on those structures. optB88-vdW is close kin to rev-vdW-DF2, so their agreement shows little. RPBE has no dispersion, so it binds large fragments too weakly, to the slab and to each other. A star marks what is adsorbed. Energies are electronic, with no zero-point energy unless they say so. PET-MAD ran with D3 dispersion. The slab is Al32Ni32, with its lowest 32 atoms held, in a cell of 0.94 nm² by 25 Å, with a dipole correction. Its k-mesh is 2×2 shifted for structures and 3×3 for energies, which are extrapolated from a Gaussian smearing of 0.2 eV. Each energy had a search for lower electronic states. rev-vdW-DF2's also tested for a magnet, and the other methods have spin only where it found one. Each layer is the lowest that was found with every copy whole and touching the slab, and with no atom of the slab over about 1.8 Å from its site. It has to repeat with the cell, so an order that doesn't fit is missed. Copies may not come within bonding distance, of about 1.25 single bonds, except by metal, Si or B atoms, or as bare P. Nothing here tests a layer against breaking up, or against a compound of the film.", "known_errors": ["Against 9 binding energies of H, O and small molecules on Ru, Rh and Ir, derived from measurements, the mean absolute error was 0.33 eV (29% of the mean size) in rev-vdW-DF2, 0.49 (43%) in r²SCAN+rVV10, 0.33 (29%) in optB88-vdW and 0.29 (25%) in RPBE. In rev-vdW-DF2, all of them were too strong. RPBE's error is mostly that of NH₃ and two alkanes, which it binds too weakly or not at all. In rev-vdW-DF2, 7 differences between them of over 0.2 eV (0.61 on average) were 25% off, and 100% had the right sign. So rev-vdW-DF2 missed our pass mark (0.2 eV and 25%, with differences under 50% off and 85% right in sign). Trends between faces are barely tested. No measured case had a halogen, a precursor or a large ligand, or was on Mo or a compound.", "Against the 7 densest layers seen in vacuum on Ru and Rh, the mean absolute error was 0.10 of a layer (17% of the mean size) in rev-vdW-DF2, 0.14 (23%) in r²SCAN+rVV10, 0.10 (17%) in optB88-vdW and 0.08 (14%) in RPBE. Ours end where one more molecule binds by under 30 kT, partly at assumed temperatures, and Cl's and Br's were 56% and 31% too dense in rev-vdW-DF2, though slow sticking may limit the measured ones. Against 2 measured falls of binding with coverage on Ru, the mean absolute error was 0.18 eV (41% of the mean size) in rev-vdW-DF2, 0.15 (34%) in r²SCAN+rVV10, 0.18 (40%) in optB88-vdW and 0.07 (16%) in RPBE. So rev-vdW-DF2 met our pass mark (20% in the layers, and 0.2 eV and 50% in the falls). No measured case was of a large ligand, or on Mo or a compound.", "For 42 random fragments and faces, a search twice as long from another seed differed by 0.010 eV a copy on average over 216 counts (4% of their mean change with coverage), and 0.24 at worst, where no atom of the slab had moved by over 0.8 Å. Where one had, it was 0.037 eV a copy on average over 69 counts (11% of their mean change with coverage), and 0.23 at worst.", "In 54 random cases with no spin in the narrower cells, VASP's r²SCAN+rVV10 gave the changes in a copy's mean energy with coverage within 0.011 eV of this program's on average (2.4% of their mean size), and 0.05 eV at worst."], "search": "At each count the learned potential PET-MAD began 64 to 96 relaxations, of ordered and random arrangements and of changes to the lowest. Another learned potential also ranked the lowest, with short anneals. DFT relaxed up to 5 of each count, and a lower one may exist.", "reaction": "4 CH4(g) → CH3CH(CH2)CH3* + 3.5 H2(g)", "how_to_read": "A further copy's energy is the mean for those added since the row before. Structures have z from the clean slab's highest atom, and leave out H. Distances between copies leave out H.", "clean_face_in_rev-vdW-DF2": {"sides_Å": [[9.98, 0.0], [-3.33, 9.41]], "repeats_of_its_smallest_cell": 8, "work_function_eV": 4.89, "highest_atoms_Å": "Al 5.82 4.70 -2.10; Al 0.83 4.70 -2.10; Al 4.16 2.35 -2.10; Al 7.48 0.00 -2.10; Al 9.15 2.35 -2.10; Al 2.49 0.00 -2.10; Al 2.49 7.06 -2.10; Al 7.48 7.06 -2.10; Ni 4.99 7.06 -2.13; Ni 0.00 7.06 -2.13; Ni 3.33 4.70 -2.13; Ni 6.65 2.35 -2.13; Ni 8.32 4.70 -2.13; Ni 1.66 2.35 -2.13; Ni 4.99 0.00 -2.13; Ni 9.98 0.00 -2.13; Al 4.16 5.88 0.00; Al -0.83 5.88 0.00; Al 2.49 3.53 0.00; Al 5.82 1.18 0.00; Al 7.48 3.53 0.00; Al 0.83 1.18 0.00; Al 0.83 8.23 0.00; Al 5.82 8.23 0.00; Ni 6.65 5.88 -0.18; Ni 1.66 5.88 -0.18; Ni 4.99 3.53 -0.18; Ni 8.32 1.18 -0.18; Ni 0.00 3.53 -0.18; Ni 3.33 1.18 -0.18; Ni 3.33 8.23 -0.18; Ni -1.66 8.23 -0.18"}, "layers": [{"copies": 1, "per_nm²": 1.1, "each_further_copy_eV": {"rev-vdW-DF2": 2.56, "r²SCAN+rVV10": 2.78, "optB88-vdW": 2.52, "RPBE": 3.83, "range": "1.31 eV, 45% of their mean size (0.26 eV without RPBE)", "signs": "agree"}, "in_rev-vdW-DF2": {"copies_by_their_bonds": {"C to 1 Al": 1}, "bonds_to_the_slab_Å": {"C–Al": "2.09"}, "mean_bader_charge_e": -0.65, "work_function_eV": 4.49, "largest_move_of_a_slab_atom_Å": 0.13, "structure_Å": "C 6.36 3.68 1.84; C 6.65 2.58 2.88; C 5.56 2.53 3.95; C 8.04 2.78 3.50"}}, {"copies": 2, "per_nm²": 2.1, "each_further_copy_eV": {"rev-vdW-DF2": 2.47, "r²SCAN+rVV10": 2.79, "optB88-vdW": 2.34, "RPBE": 3.83, "range": "1.49 eV, 52% of their mean size (0.45 eV without RPBE)", "signs": "agree"}, "mean_of_all_copies_eV": {"rev-vdW-DF2": 2.51, "r²SCAN+rVV10": 2.79, "optB88-vdW": 2.43, "RPBE": 3.83}, "in_rev-vdW-DF2": {"copies_by_their_bonds": {"C to 1 Al": 2}, "bonds_to_the_slab_Å": {"C–Al": "2.06 to 2.08"}, "to_the_nearest_other_copy_Å": "3.62", "mean_bader_charge_e": -0.66, "work_function_eV": 4.45, "largest_move_of_a_slab_atom_Å": 0.25, "structure_Å": "C 2.06 3.67 2.25; C 2.44 4.95 3.01; C 3.90 4.94 3.43; C 1.52 5.17 4.22; C 4.69 1.23 1.83; C 4.95 0.08 2.84; C 6.33 0.21 3.48; C 3.84 0.03 3.90"}}, {"copies": 3, "per_nm²": 3.2, "each_further_copy_eV": {"rev-vdW-DF2": 2.5, "r²SCAN+rVV10": 2.64, "optB88-vdW": 2.44, "RPBE": 4.2, "range": "1.76 eV, 60% of their mean size (0.20 eV without RPBE)", "signs": "agree"}, "mean_of_all_copies_eV": {"rev-vdW-DF2": 2.51, "r²SCAN+rVV10": 2.74, "optB88-vdW": 2.43, "RPBE": 3.95}, "in_rev-vdW-DF2": {"copies_by_their_bonds": {"C to 1 Al": 2, "C to 1 Al and 1 Ni": 1}, "bonds_to_the_slab_Å": {"C–Al": "2.08 to 2.10", "C–Ni": "2.34"}, "to_the_nearest_other_copy_Å": "3.74 to 3.83", "mean_bader_charge_e": -0.66, "work_function_eV": 4.07, "largest_move_of_a_slab_atom_Å": 0.19, "structure_Å": "C 6.25 0.22 1.88; C 5.07 0.19 2.88; C 5.30 -0.82 4.01; C 4.83 1.59 3.46; C 0.11 5.84 1.90; C -0.12 4.61 2.81; C -1.50 4.66 3.46; C 0.98 4.49 3.87; C 6.98 8.06 1.79; C 6.63 9.10 2.89; C 5.78 8.44 3.97; C 7.89 9.73 3.49"}}, {"copies": 4, "per_nm²": 4.3, "each_further_copy_eV": {"rev-vdW-DF2": 2.54, "r²SCAN+rVV10": 2.86, "optB88-vdW": 2.34, "RPBE": 4.31, "range": "1.97 eV, 65% of their mean size (0.52 eV without RPBE)", "signs": "agree"}, "mean_of_all_copies_eV": {"rev-vdW-DF2": 2.52, "r²SCAN+rVV10": 2.77, "optB88-vdW": 2.41, "RPBE": 4.04}, "in_rev-vdW-DF2": {"copies_by_their_bonds": {"C to 1 Al": 2, "C to 1 Al and 2 Ni": 1, "C to 1 Al and 1 Ni": 1}, "bonds_to_the_slab_Å": {"C–Al": "2.06 to 2.18", "C–Ni": "2.27 to 2.34"}, "to_the_nearest_other_copy_Å": "3.52 to 3.64", "mean_bader_charge_e": -0.64, "work_function_eV": 4.07, "largest_move_of_a_slab_atom_Å": 0.39, "structure_Å": "C 5.30 5.11 1.60; C 4.40 5.77 2.71; C 3.86 4.69 3.64; C 5.18 6.83 3.47; C 1.72 0.29 1.72; C 0.81 0.67 2.92; C 1.14 -0.17 4.16; C 0.97 2.14 3.27; C 5.46 1.10 2.41; C 6.62 0.98 3.41; C 7.44 2.27 3.48; C 6.10 0.64 4.82; C -1.03 5.74 2.37; C 0.19 5.70 3.31; C 0.94 7.03 3.34; C -0.24 5.32 4.73"}}, {"copies": 5, "per_nm²": 5.3, "each_further_copy_eV": {"rev-vdW-DF2": 4.35, "r²SCAN+rVV10": 4.58, "optB88-vdW": 4.17, "RPBE": 7.03, "range": "2.86 eV, 57% of their mean size (0.41 eV without RPBE)", "signs": "agree"}, "mean_of_all_copies_eV": {"rev-vdW-DF2": 2.88, "r²SCAN+rVV10": 3.13, "optB88-vdW": 2.76, "RPBE": 4.64}, "in_rev-vdW-DF2": {"copies_by_their_bonds": {"C to 1 Al": 3, "C to 1 Al and 1 Ni": 2}, "bonds_to_the_slab_Å": {"C–Al": "2.07 to 2.14", "C–Ni": "2.26 to 2.30"}, "to_the_nearest_other_copy_Å": "3.10 to 3.29", "mean_bader_charge_e": -0.63, "work_function_eV": 4.04, "largest_move_of_a_slab_atom_Å": 0.34, "structure_Å": "C 4.40 5.85 2.39; C 3.32 5.59 3.46; C 2.66 4.21 3.40; C 3.82 5.85 4.89; C 7.74 3.43 2.34; C 7.16 2.66 3.53; C 5.71 3.02 3.72; C 7.89 2.94 4.86; C -0.13 5.71 2.24; C -0.66 6.53 3.43; C -2.17 6.50 3.65; C 0.01 6.14 4.76; C 1.95 8.34 1.70; C 1.82 9.49 2.71; C 0.41 10.04 2.84; C 2.33 9.03 4.08; C 8.81 0.04 1.83; C 9.95 0.11 2.90; C 9.38 -0.23 4.28; C 10.66 1.45 3.00"}}, {"copies": 6, "per_nm²": 6.4, "mean_of_all_copies_eV": {"rev-vdW-DF2": 3.43, "r²SCAN+rVV10": 3.69, "optB88-vdW": 3.32, "RPBE": 5.33}, "in_rev-vdW-DF2": {"copies_by_their_bonds": {"C to 1 Al": 5, "C to 1 Al and 1 Ni": 1}, "bonds_to_the_slab_Å": {"C–Al": "2.10 to 2.18", "C–Ni": "2.34"}, "to_the_nearest_other_copy_Å": "3.06 to 3.20", "mean_bader_charge_e": -0.64, "work_function_eV": 3.89, "largest_move_of_a_slab_atom_Å": 0.85, "structure_Å": "C 2.43 2.38 1.91; C 2.62 3.41 3.05; C 1.48 4.39 2.97; C 2.65 2.87 4.51; C 0.25 7.55 2.28; C 0.50 7.97 3.74; C -0.14 9.30 4.08; C -0.04 6.96 4.76; C 4.08 6.42 2.96; C 3.97 5.81 4.40; C 5.13 5.00 4.98; C 3.56 6.83 5.48; C -3.23 8.69 2.37; C -3.90 9.05 3.73; C -3.32 8.34 4.96; C -3.81 10.53 4.00; C -1.43 3.52 1.73; C -1.66 4.61 2.80; C -1.67 4.08 4.25; C -2.92 5.40 2.57; C 6.87 0.42 1.57; C 5.88 0.87 2.68; C 6.31 0.57 4.12; C 5.56 2.35 2.67"}}, {"copies": 7, "per_nm²": 7.5, "mean_of_all_copies_eV": {"rev-vdW-DF2": 4.58, "r²SCAN+rVV10": 4.87, "optB88-vdW": 4.49, "RPBE": 6.66}, "in_rev-vdW-DF2": {"copies_by_their_bonds": {"C to 1 Al": 5, "C to 1 Al and 1 Ni; H to 1 Ni": 1, "C to 1 Al; H to 1 Ni": 1}, "bonds_to_the_slab_Å": {"C–Al": "2.00 to 2.34", "C–Ni": "2.28", "H–Ni": "1.72 to 1.80"}, "to_the_nearest_other_copy_Å": "2.64 to 3.07", "mean_bader_charge_e": -0.63, "work_function_eV": 3.94, "largest_move_of_a_slab_atom_Å": 0.91, "structure_Å": "C 7.86 3.59 2.92; C 7.19 3.27 4.32; C 6.89 4.33 5.42; C 7.99 2.19 5.06; C 0.13 6.34 2.95; C -0.42 6.29 4.42; C 0.07 7.41 5.39; C -0.10 5.00 5.17; C 6.11 1.11 2.35; C 5.38 0.38 3.52; C 4.84 1.20 4.74; C 6.33 -0.59 4.16; C 0.01 1.35 2.55; C 0.63 0.47 3.66; C 0.70 0.84 5.19; C 1.92 -0.20 3.24; C 1.53 3.69 1.45; C 2.26 2.71 2.36; C 2.15 2.92 3.86; C 3.62 2.29 1.92; C 3.26 6.29 1.80; C 3.44 5.41 3.07; C 3.12 5.95 4.47; C 4.72 4.62 3.20; C 5.60 8.28 1.98; C 5.80 7.22 3.01; C 5.98 7.48 4.54; C 6.94 6.38 2.56"}}, {"copies": 8, "per_nm²": 8.5, "mean_of_all_copies_eV": {"rev-vdW-DF2": 5.69, "r²SCAN+rVV10": 5.97, "optB88-vdW": 5.63, "RPBE": 7.97}, "in_rev-vdW-DF2": {"copies_by_their_bonds": {"C to 1 Al": 7, "C to 1 Al; H to 1 Ni": 1}, "bonds_to_the_slab_Å": {"C–Al": "1.98 to 2.19", "H–Ni": "1.69"}, "to_the_nearest_other_copy_Å": "2.67 to 2.80", "mean_bader_charge_e": -0.6, "work_function_eV": 4.02, "largest_move_of_a_slab_atom_Å": 0.52, "structure_Å": "C 7.78 3.74 2.52; C 7.37 3.37 4.00; C 6.80 4.33 5.05; C 8.51 2.68 4.70; C -0.11 5.94 2.53; C -0.38 5.34 3.96; C -0.82 6.05 5.28; C 0.81 4.52 4.34; C 1.10 8.48 2.64; C 0.69 8.04 4.12; C 0.21 8.93 5.30; C 1.84 7.28 4.69; C 6.43 1.25 2.57; C 6.14 0.73 4.05; C 5.79 1.50 5.37; C 7.33 -0.11 4.40; C 0.17 1.66 2.13; C 0.64 0.83 3.40; C 0.83 1.29 4.89; C 1.85 0.04 3.02; C 2.11 3.85 1.71; C 2.69 2.86 2.69; C 3.15 2.99 4.17; C 3.77 2.11 2.01; C 3.57 6.46 1.99; C 3.97 5.50 3.17; C 4.15 5.93 4.66; C 5.13 4.66 2.74; C 5.71 8.51 1.90; C 6.11 7.53 2.98; C 6.46 7.82 4.48; C 7.24 6.80 2.37"}}], "denser_layers": "The search stopped once further copies bound over 3.5 eV more weakly than a lone one on PET-MAD. Beyond 5 in the cell further copies bind over 3.5 eV more weakly than a lone one in rev-vdW-DF2, so those rows are forced packings. A real layer may saturate well before that, or take up more by rebuilding the face further.", "lower_structures": ["In rev-vdW-DF2, with 7 in the cell, a start in which two copies came within bonding distance ended 9.48 eV a cell lower, so that layer is at best metastable.", "In rev-vdW-DF2, with 8 in the cell, a start in which a copy broke up ended 21.60 eV a cell lower, so that layer is at best metastable."], "whether_the_methods_agree_on_further_copies": {"margin_eV": 0.05, "on_each_member's_sign": {"agree": 5, "disagree": 0}, "on_each_pair's_order": {"agree": 4, "disagree": 4, "too_close_to_tell": 2}}, "doubts": ["Some of these results are doubtful; see the notes after them."], "notes_on_the_results": {"doubts": ["With 6, 7 in the cell, atoms of the slab move by up to 0.9 Å, which the listed structures don't show. So those energies include a lifting of atoms or a rebuilding of the face, which wasn't searched for itself. They can lie several eV a cell above the lowest, so no further copy's energy is listed between such a row and the next."]}, "run_times": ["a search for a fragment's layers with the learned potential PET-MAD (168 atoms): 4,151 s on 16 vCPUs (AMD EPYC).", "anneals by molecular dynamics, and relaxations with a learned potential, and not DFT, 8 runs (77 to 168 atoms): 85 to 134 s each on one shared H100.", "relaxations with a learned potential, and not DFT, 8 runs (77 to 168 atoms): 2 to 8 s each on one shared H100.", "rev-vdW-DF2 relaxation of a slab in our DFT code, 35 runs (64 to 168 atoms): 23 to 758 s each on 16 vCPUs (AMD EPYC).", "rev-vdW-DF2 single point on a slab in our DFT code, with a search for lower electronic states, 10 runs (64 to 168 atoms): 12 to 298 s each on 16 vCPUs (AMD EPYC).", "r²SCAN+rVV10 single point on a slab in our DFT code, with a search for lower electronic states, 9 runs (64 to 168 atoms): 68 to 146 s each on 16 vCPUs (AMD EPYC).", "optB88-vdW single point on a slab in our DFT code, with a search for lower electronic states, 9 runs (64 to 168 atoms): 25 to 55 s each on 16 vCPUs (AMD EPYC).", "RPBE single point on a slab in our DFT code, with a search for lower electronic states, 9 runs (64 to 168 atoms): 17 to 36 s each on 16 vCPUs (AMD EPYC)."]}